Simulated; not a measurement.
{"material": "amorphous SiO₂/largely crystalline HfO₂ with an oxide layer of Ce, at 10.9×10¹⁴ cations/cm²", "family": "thinner and thicker dipole layers between amorphous silica and largely crystalline hafnia", "design": {"dopant": "Ce", "codopant": null, "share": 50, "cations": 12}, "added_cations_1e14_per_cm2": {"Ce": 10.88}, "method": "Learned potentials made this structure. NEP89 quenched the two films, and PET-MAD relaxed them, and then, with every mass set to 25 u, melted the middle of the stack at 5000 K, held it at 3200 K for 4.5 ps, cooled it to 1400 K in 9 ps and then to 100 K, and relaxed it. r²SCAN at 500 eV (PAW, Γ point, dipole correction) then relaxed it for up to 12 steps, towards 0.12 eV/Å. Atoms tagged 0 stayed where the potentials put them, and those tagged 2 moved as one body. The undoped stacks' and crystalline oxides' values were calculated beforehand in the DFT code, with the same PAW files. A threshold shift is the vacuum step of a blank, which is the same stack with a layer of HfO₂, less this stack's. The blank's layer has as many cations as this one. What HSE06 adds to the blank is taken from a blank with eight. No cell was tested for whether bonds still join the silica to the hafnia.", "check_against_measurements": "At this dose the method failed its check. With La, Al and Y, mean shifts from the blank were 0.37 V off, where predicting no shift gives 0.29, though the three came out in the measured order. From the stack with no layer, which wasn't the check's zero, they were 0.20 V off. The measured values were interpolated or scaled from other doses, and the other elements and quantities are unchecked at this one. No measured shift was compared for Ce.", "limits": "There is no silicon channel, gate metal or fixed charge, and the layer was put at the interface by hand. The potentials have no explicit long-range electrostatics. PET-MAD's energies favour large dipoles more than r²SCAN's do, so it probably exaggerates differences between layers. The slab's free faces can set its gap. The melt's height is fixed by an assumed volume for each oxide, which the added thickness mostly repeats.", "note": "This is one small glass. Its step scatters from glass to glass by 0.6 to 1.2 V, depending on the layer, so only the mean of many is a prediction. A state's shares are as the DFT code divides it among the atoms, and another division would give other shares.", "zero_of_the_shifts": "The blank only adds HfO₂ to HfO₂, which should shift nothing, yet its vacuum step lies 0.41 ± 0.05 V from that of the stack with no layer, for an unknown cause. So the zero of these shifts is unsure by about that much, and those from the blank were mostly more negative than the measured ones.", "threshold_shift_of_all_cells_V": {"mean": -0.742, "standard_error": 0.063, "cells": 125, "mean_from_the_stack_with_no_layer": -0.341}, "r2SCAN": {"vacuum_step_hafnia_less_silica_eV": -2.215, "slab_gap_eV": 0.248, "highest_filled_state_shares": {"Si": 0.05, "O": 0.94, "Hf": 0.0, "Ce": 0.01}, "lowest_empty_state_shares": {"Si": 0.0, "O": 0.04, "Hf": 0.0, "Ce": 0.95}, "threshold_shift_V": 0.222, "largest_force_left_eV_per_angstrom": 0.048, "dopants": {"Ce": {"effective_coordination_number": 5.2, "oxygen_bond_angstrom": 2.249, "share_of_its_oxygens_on_Si": 0.46, "share_of_its_oxygens_on_Hf": 0.5}}, "Si_O_Si_bridges": 37, "oxygens_on_one_Si": 23, "O_O_bonds": 0}, "structure_from_the_learned_potentials": {"cell_angstrom": [10.5, 10.5, 31.0], "elements": "Si Si Si O O Si O Si O O O O O Si O Si O Si O O O Si O O Si O O O O O Si Si Si O Si Si O Si O O O O Si O Si O O O O O Si Si O O O Si Si O O O Si O O Si O O O O O O O O O O Hf O Hf Hf Hf O O Hf O O O O O O Hf Hf O Hf Hf O O Hf Hf O O Hf Hf Hf O O O Hf O Hf O Hf Hf O O O O O Hf O O Hf O O O O O O O O O O Hf O O O O O Hf O O Hf O O O Hf O O O O Ce O O Ce O O O Ce O O O O O O O O O Ce O Ce Ce Ce O Ce Ce Ce Ce O Ce O O O", "tags": "011111111000010101011101111100100011001111100111110000000001000010010111211122221121122112212122121221212111221211121122111121211211222121222221111111111111111111111111111111111111", "positions_angstrom": [[6.223, 4.49, 6.614], [5.829, 4.437, 9.655], [8.155, 2.674, 10.638], [4.666, 2.27, 12.883], [5.207, 7.547, 10.919], [2.827, 5.801, 13.666], [0.72, 4.581, 10.014], [4.548, 9.614, 15.685], [9.739, 0.709, 20.03], [4.187, 0.811, 5.963], [7.568, 8.087, 6.065], [6.368, 3.982, 8.142], [7.666, 4.291, 5.866], [7.417, 5.746, 17.165], [9.73, 7.758, 7.546], [4.0, 2.575, 11.314], [4.166, 2.169, 8.158], [9.255, 0.497, 13.598], [9.373, 4.705, 7.8], [6.687, 3.209, 10.441], [2.419, 2.451, 11.633], [4.991, 3.344, 14.152], [4.89, 8.663, 6.418], [5.935, 9.586, 14.803], [10.239, 8.301, 12.99], [4.792, 5.737, 9.054], [9.826, 6.844, 13.505], [7.93, 1.047, 10.506], [3.679, 10.112, 8.257], [10.27, 10.38, 7.274], [7.323, 10.367, 9.53], [9.988, 9.17, 8.288], [6.169, 7.696, 6.874], [6.127, 0.39, 8.439], [5.839, 6.819, 9.629], [3.867, 7.971, 11.643], [9.416, 6.224, 5.517], [9.2, 7.764, 6.011], [9.371, 2.932, 9.629], [3.547, 6.954, 12.853], [4.146, 9.454, 12.276], [2.33, 6.446, 15.123], [1.333, 8.88, 10.483], [8.571, 9.499, 8.965], [10.389, 3.931, 8.813], [2.614, 7.916, 10.631], [6.615, 9.54, 10.741], [6.877, 5.694, 10.183], [4.45, 3.901, 10.591], [0.084, 8.307, 11.385], [9.216, 4.729, 6.17], [3.746, 9.859, 6.637], [6.428, 7.874, 8.498], [5.076, 3.48, 6.008], [2.205, 9.547, 6.096], [0.645, 10.102, 5.94], [0.906, 2.618, 6.271], [0.977, 9.071, 8.908], [0.717, 1.18, 5.469], [1.521, 5.076, 13.103], [3.995, 2.358, 6.537], [5.842, 6.102, 6.576], [2.51, 2.918, 6.145], [4.596, 0.791, 8.92], [4.508, 1.165, 10.527], [0.59, 2.769, 7.891], [10.373, 3.712, 5.594], [1.714, 10.325, 11.058], [10.183, 8.895, 5.245], [8.127, 7.168, 17.506], [0.011, 1.153, 12.848], [1.312, 1.915, 18.342], [9.794, 4.712, 23.932], [7.754, 1.121, 13.405], [1.794, 8.542, 15.906], [8.042, 8.436, 21.63], [1.045, 0.577, 24.225], [6.294, 8.486, 25.322], [2.79, 3.239, 25.325], [6.294, 9.959, 23.933], [3.837, 9.363, 18.79], [9.63, 1.976, 21.582], [6.293, 1.987, 23.74], [7.996, 0.731, 22.033], [3.739, 6.596, 19.627], [4.542, 1.942, 25.698], [1.044, 1.947, 25.698], [8.061, 5.938, 22.063], [6.257, 2.09, 21.572], [9.794, 3.241, 25.325], [2.795, 9.962, 23.939], [7.956, 4.622, 20.229], [6.291, 3.238, 25.324], [5.786, 6.095, 17.161], [1.044, 7.195, 25.698], [9.797, 8.49, 25.326], [4.444, 9.934, 20.622], [2.794, 1.99, 23.739], [8.111, 5.244, 15.764], [4.544, 0.575, 24.224], [4.541, 5.824, 24.218], [10.072, 7.44, 18.215], [6.297, 7.236, 23.736], [4.502, 5.945, 22.065], [8.04, 1.943, 25.696], [5.021, 7.836, 18.318], [4.131, 3.876, 18.349], [2.855, 2.209, 21.582], [8.045, 7.192, 25.691], [1.043, 5.829, 24.222], [6.288, 7.288, 21.624], [1.04, 4.389, 25.751], [7.925, 3.24, 21.769], [2.486, 3.89, 20.516], [4.711, 3.046, 15.75], [4.542, 4.384, 25.746], [4.542, 4.646, 20.268], [4.604, 8.459, 22.012], [9.8, 1.992, 23.741], [2.794, 8.488, 25.324], [2.404, 9.09, 20.896], [7.751, 4.559, 18.194], [6.287, 5.881, 20.154], [1.043, 1.332, 22.036], [8.042, 4.385, 25.747], [6.191, 3.314, 19.884], [9.796, 9.962, 23.938], [6.048, 8.55, 19.98], [9.837, 3.488, 20.238], [6.293, 4.709, 23.932], [9.715, 7.171, 21.534], [7.127, 1.498, 16.859], [4.545, 7.19, 25.691], [2.792, 7.239, 23.738], [9.804, 7.241, 23.739], [4.537, 0.816, 22.16], [8.042, 5.824, 24.22], [1.087, 6.425, 21.995], [2.791, 4.712, 23.936], [8.044, 0.574, 24.225], [4.546, 9.632, 25.749], [8.042, 9.634, 25.75], [1.046, 9.638, 25.755], [2.919, 7.273, 21.538], [9.413, 0.68, 15.231], [4.46, 0.434, 16.643], [4.609, 3.306, 21.826], [1.501, 8.144, 17.992], [2.251, 0.362, 12.994], [8.993, 9.389, 13.269], [4.059, 8.222, 16.488], [0.41, 3.508, 11.957], [1.414, 10.322, 16.741], [0.992, 8.949, 13.836], [6.107, 0.69, 20.002], [0.889, 1.886, 16.06], [10.216, 8.506, 20.082], [10.07, 3.623, 14.43], [3.212, 1.053, 19.991], [9.789, 2.989, 16.958], [6.414, 9.211, 17.531], [6.559, 3.594, 14.092], [10.353, 7.787, 16.046], [8.832, 3.221, 12.018], [2.223, 1.813, 14.469], [10.41, 5.629, 15.206], [1.922, 3.977, 16.511], [5.359, 1.819, 17.884], [1.512, 10.138, 19.045], [8.132, 9.877, 19.982], [9.434, 6.102, 19.84], [6.158, 10.457, 12.513], [3.74, 4.924, 16.574], [0.809, 3.896, 18.722], [7.966, 9.45, 16.286], [3.214, 9.661, 14.755], [8.136, 2.948, 15.433], [0.241, 5.651, 17.543], [9.217, 9.499, 17.945], [4.004, 4.689, 14.037]]}, "structure_after_r2SCAN": {"cell_angstrom": [10.5, 10.5, 31.0], "elements": "Si Si Si O O Si O Si O O O O O Si O Si O Si O O O Si O O Si O O O O O Si Si Si O Si Si O Si O O O O Si O Si O O O O O Si Si O O O Si Si O O O Si O O Si O O O O O O O O O O Hf O Hf Hf Hf O O Hf O O O O O O Hf Hf O Hf Hf O O Hf Hf O O Hf Hf Hf O O O Hf O Hf O Hf Hf O O O O O Hf O O Hf O O O O O O O O O O Hf O O O O O Hf O O Hf O O O Hf O O O O Ce O O Ce O O O Ce O O O O O O O O O Ce O Ce Ce Ce O Ce Ce Ce Ce O Ce O O O", "tags": "011111111000010101011101111100100011001111100111110000000001000010010111211122221121122112212122121221212111221211121122111121211211222121222221111111111111111111111111111111111111", "positions_angstrom": [[6.223, 4.49, 6.614], [5.846, 4.456, 9.643], [8.156, 2.674, 10.641], [4.697, 2.311, 12.837], [5.238, 7.56, 10.911], [2.862, 5.867, 13.634], [0.715, 4.605, 10.009], [4.574, 9.695, 15.581], [9.758, 0.795, 19.896], [4.187, 0.811, 5.963], [7.568, 8.087, 6.065], [6.368, 3.982, 8.142], [7.666, 4.291, 5.866], [7.46, 5.828, 17.058], [9.73, 7.758, 7.546], [4.013, 2.608, 11.272], [4.166, 2.169, 8.158], [9.276, 0.536, 13.552], [9.373, 4.705, 7.8], [6.696, 3.207, 10.426], [2.438, 2.495, 11.581], [5.076, 3.434, 14.039], [4.89, 8.663, 6.418], [5.958, 9.669, 14.697], [10.262, 8.337, 12.959], [4.808, 5.751, 9.047], [9.837, 6.878, 13.454], [7.919, 1.043, 10.517], [3.679, 10.112, 8.257], [10.27, 10.38, 7.274], [7.328, 10.374, 9.507], [9.988, 9.17, 8.288], [6.169, 7.696, 6.874], [6.127, 0.39, 8.439], [5.859, 6.819, 9.623], [3.902, 8.014, 11.61], [9.416, 6.224, 5.517], [9.2, 7.764, 6.011], [9.39, 2.932, 9.654], [3.58, 7.035, 12.849], [4.189, 9.506, 12.224], [2.398, 6.49, 15.108], [1.361, 8.912, 10.459], [8.571, 9.499, 8.965], [10.389, 3.931, 8.813], [2.639, 7.944, 10.619], [6.612, 9.559, 10.727], [6.894, 5.697, 10.184], [4.476, 3.942, 10.588], [0.106, 8.366, 11.366], [9.216, 4.729, 6.17], [3.746, 9.859, 6.637], [6.428, 7.874, 8.498], [5.076, 3.48, 6.008], [2.205, 9.547, 6.096], [0.645, 10.102, 5.94], [0.906, 2.618, 6.271], [0.977, 9.071, 8.908], [0.717, 1.18, 5.469], [1.554, 5.155, 13.079], [3.995, 2.358, 6.537], [5.842, 6.102, 6.576], [2.51, 2.918, 6.145], [4.596, 0.791, 8.92], [4.527, 1.183, 10.526], [0.59, 2.769, 7.891], [10.373, 3.712, 5.594], [1.772, 10.367, 10.988], [10.183, 8.895, 5.245], [8.155, 7.251, 17.421], [0.012, 1.165, 12.764], [1.322, 1.962, 18.244], [9.841, 4.775, 23.801], [7.764, 1.147, 13.426], [1.835, 8.61, 15.81], [8.091, 8.498, 21.49], [1.092, 0.64, 24.094], [6.341, 8.548, 25.191], [2.837, 3.302, 25.193], [6.341, 10.022, 23.802], [3.895, 9.446, 18.67], [9.671, 2.041, 21.46], [6.34, 2.05, 23.608], [8.037, 0.793, 21.895], [3.789, 6.666, 19.489], [4.589, 2.005, 25.566], [1.091, 2.01, 25.566], [8.112, 6.002, 21.924], [6.311, 2.156, 21.462], [9.84, 3.304, 25.194], [2.842, 10.025, 23.808], [8.007, 4.69, 20.124], [6.338, 3.301, 25.193], [5.826, 6.178, 17.036], [1.091, 7.258, 25.567], [9.844, 8.553, 25.195], [4.483, 9.987, 20.516], [2.841, 2.052, 23.608], [8.141, 5.326, 15.652], [4.59, 0.638, 24.093], [4.588, 5.887, 24.087], [10.115, 7.529, 18.106], [6.344, 7.299, 23.604], [4.547, 6.007, 21.928], [8.086, 2.006, 25.564], [5.076, 7.918, 18.216], [4.249, 3.9, 18.233], [2.909, 2.285, 21.454], [8.092, 7.255, 25.56], [1.09, 5.892, 24.09], [6.339, 7.352, 21.504], [1.087, 4.452, 25.62], [7.966, 3.312, 21.671], [2.537, 3.955, 20.364], [4.889, 3.125, 15.647], [4.589, 4.446, 25.614], [4.603, 4.711, 20.15], [4.652, 8.516, 21.904], [9.847, 2.054, 23.61], [2.841, 8.551, 25.193], [2.47, 9.16, 20.782], [7.776, 4.632, 18.083], [6.333, 5.955, 20.024], [1.094, 1.408, 21.874], [8.089, 4.448, 25.616], [6.257, 3.375, 19.781], [9.843, 10.025, 23.806], [6.082, 8.623, 19.879], [9.879, 3.572, 20.152], [6.34, 4.772, 23.801], [9.768, 7.24, 21.401], [7.205, 1.549, 16.758], [4.592, 7.253, 25.56], [2.839, 7.302, 23.606], [9.851, 7.304, 23.607], [4.584, 0.885, 22.026], [8.089, 5.887, 24.089], [1.136, 6.491, 21.854], [2.837, 4.774, 23.805], [8.09, 0.637, 24.093], [4.593, 9.695, 25.618], [8.089, 9.697, 25.619], [1.093, 9.7, 25.623], [2.968, 7.336, 21.42], [9.484, 0.745, 15.175], [4.502, 0.531, 16.513], [4.661, 3.38, 21.702], [1.548, 8.233, 17.887], [2.265, 0.436, 12.916], [9.016, 9.423, 13.271], [4.131, 8.305, 16.381], [0.399, 3.572, 11.934], [1.467, 10.394, 16.631], [1.032, 8.975, 13.785], [6.16, 0.76, 19.87], [0.946, 1.955, 15.974], [10.274, 8.59, 19.966], [10.103, 3.679, 14.324], [3.28, 1.137, 19.857], [9.848, 3.154, 16.84], [6.469, 9.332, 17.448], [6.626, 3.732, 13.902], [10.385, 7.863, 15.958], [8.816, 3.195, 12.031], [2.234, 1.957, 14.342], [10.463, 5.672, 15.142], [2.012, 4.013, 16.472], [5.442, 1.829, 17.835], [1.547, 10.236, 18.944], [8.163, 9.943, 19.853], [9.484, 6.176, 19.707], [6.144, 10.532, 12.447], [3.837, 4.95, 16.47], [0.827, 3.979, 18.62], [8.014, 9.547, 16.163], [3.24, 9.753, 14.661], [8.156, 3.035, 15.304], [0.328, 5.756, 17.434], [9.267, 9.579, 17.819], [4.045, 4.745, 13.969]]}, "run_times": ["melt and quench of 2 cells with the learned potential PET-MAD, 64 runs (180 atoms): 2,544 to 5,465 s each on 4 vCPUs (AMD EPYC, Intel Xeon).", "r²SCAN relaxation, 127 runs (180 atoms): 558 to 12,392 s each on 16 vCPUs (AMD EPYC, Intel Xeon).", "HSE06 single point, 4 runs (180 atoms): 775 to 987 s each on 16 vCPUs (AMD EPYC, Intel Xeon)."]}